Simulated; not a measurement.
{"formula": "Sr2In2Ge3", "space_group": "C2/m", "property": "relaxed structure and formation energy", "method": {"name": "r²SCAN", "program": "dft", "known_error": "On alloys and other crystals with few anions or none in our tests, it missed measured formation enthalpies by 0.05 eV per atom and volumes by 1.5% on average. Its competing phases and elements may have used any of our builds. Put on one zero, their energies agreed within 0.13 meV per atom in nine of ten, but about one magnetic run in fifty ended in another state."}, "notes": ["A learned potential took the relaxation's first steps, and DFT finished it. No distortion of lower symmetry was looked for, except any that an order of spins or orbitals brings, so the crystal may be unstable against one.", "The hull is built from a list of measured and predicted phases of these elements, in the same method. Most of those were relaxed by a learned potential and then loosely by DFT, which in a few left the potential's cell as it was.", "The states at the Fermi level are averaged over about 0.1 eV.", "A label such as Sr1 counts that element's sites, in the structure's order.", "The formation energy is relative to fcc Sr (ferromagnetic in r²SCAN, unlike the real metal; the moments lower that metal by about 8 meV per Sr atom), tetragonal In and diamond Ge.", "Our list of phases has no other structure of this formula, so none was compared."], "structure": {"cell": {"a": 17.093, "b": 4.42, "c": 12.711, "beta": 126.44}, "sites": [["Sr", "4i", 0.1116, 0, 0.4533], ["Sr", "4i", 0.2318, 0, 0.8342], ["In", "4i", 0.0914, 0, 0.1512], ["In", "4i", 0.4591, 0, 0.1951], ["Ge", "4i", 0.1187, 0, 0.9608], ["Ge", "4i", 0.3412, 0, 0.6943], ["Ge", "4i", 0.4267, 0, 0.3878]], "relaxed_in": "r²SCAN", "before_relaxation": {"source": "a calculated one from the Alexandria database", "space_group": "C2/m", "cell": {"a": 17.124, "b": 4.458, "c": 12.839, "beta": 126.51}, "sites": [["Sr", "4i", 0.109, 0, 0.4511], ["Sr", "4i", 0.2313, 0, 0.8329], ["In", "4i", 0.0916, 0, 0.1521], ["In", "4i", 0.4581, 0, 0.195], ["Ge", "4i", 0.1206, 0, 0.9624], ["Ge", "4i", 0.3388, 0, 0.6913], ["Ge", "4i", 0.4245, 0, 0.3874]]}}, "values": {"formation_energy_eV_per_atom": -0.494, "energy_above_hull_meV_per_atom": 31, "cohesive_energy_eV_per_atom": 3.36, "band_gap_eV": 0.0, "states_at_fermi_level_per_eV_per_atom": 0.34, "unenhanced_sommerfeld_coefficient_mJ_per_K2_per_mol_of_atoms": 0.8, "density_g_per_cm3": 5.35, "volume_Å3_per_atom": 27.6, "magnetic_order": "none", "dimensions_of_bonding": 3, "is_polar": false, "nearest_neighbours_Å": {"Ge–Ge": 2.43, "In–Ge": 2.72, "Sr–Ge": 3.17}, "neighbours": {"Sr1": "7 Ge at 3.24 to 3.53 Å and 2 In at 3.51 Å", "Sr2": "6 Ge at 3.17 to 3.33 Å and 5 In (2 at 3.66, 2 at 3.77 and 1 at 3.87 Å)", "In1": "4 Ge (3 at 2.72 and 1 at 2.98 Å), 3 In (1 at 3.20 and 2 at 3.44 Å) and 3 Sr (1 at 3.65 and 2 at 3.66 Å)", "In2": "4 Ge (2 at 2.73, 1 at 2.81 and 1 at 2.82 Å), 2 In at 3.44 Å and 5 Sr (2 at 3.51, 2 at 3.77 and 1 at 3.87 Å)", "Ge1": "4 In (1 at 2.72, 2 at 2.73 and 1 at 2.98 Å) and 3 Sr (1 at 3.17 and 2 at 3.21 Å)", "Ge2": "3 In (2 at 2.72 and 1 at 2.82 Å) and 4 Sr (1 at 3.24, 1 at 3.26 and 2 at 3.30 Å)", "Ge3": "1 Ge at 2.43 Å, 1 In at 2.81 Å (Ge–Ge–In 115°) and 6 Sr (2 at 3.31, 2 at 3.33 and 2 at 3.53 Å)"}, "shortest_distances_of_other_pairs_Å": {"Sr–Sr": 3.98}, "lowest_mixture_of_other_formulas": [{"formula": "SrGe2", "space_group": "P-3m1", "share_of_atoms": 0.429, "formation_energy_eV_per_atom": -0.572, "structure_is_from": "the Materials Project"}, {"formula": "SrIn2Ge2", "space_group": "P-3m1", "share_of_atoms": 0.357, "formation_energy_eV_per_atom": -0.412, "structure_is_by_analogy": true}, {"formula": "SrIn2", "space_group": "P6_3/mmc", "share_of_atoms": 0.214, "formation_energy_eV_per_atom": -0.621, "structure_is_from": "the Materials Project"}], "energy_above_that_mixture_meV_per_atom": 31}, "notes_on_the_results": {"notes": ["No moments survive from a start with parallel spins."]}, "run_times": {"relaxation_and_ground_state": ["The learned potential PET-MAD, first guess at the structure, which DFT may not use (14 atoms): 15 s on 4 vCPUs (Intel Xeon).", "r²SCAN single point, 2 runs (14 atoms): 17 s (96 k-points, light settings) and 21 s (30 k-points, spin-polarised) on 4 vCPUs (AMD EPYC).", "r²SCAN single point, 2 runs (14 atoms): 10 s (96 k-points, spin-polarised, light settings) and 15 s (240 k-points) on 16 vCPUs (AMD EPYC).", "r²SCAN relaxation (14 atoms, 108 k-points, 6 steps): 15 s on 16 vCPUs (AMD EPYC).", "r²SCAN single point with band energies (14 atoms, 120 k-points, bands at 168 k-points): 28 s on 16 vCPUs (AMD EPYC).", "Together these used 22 vCPU-minutes."]}}